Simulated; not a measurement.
{"material": "amorphous As₃₅Si₃₀S₂₃Te₁₂", "family": "infrared chalcogenide glasses", "design": {"base": "As", "second": "Si", "second_percent": 30, "third": "Te", "third_percent": 12, "fourth": "S", "fourth_percent": 23}, "nominal_atomic_percent": {"As": 35.0, "S": 23.0, "Si": 30.0, "Te": 12.0}, "method": "A learned potential (a NEP) cooled 6 melts of about 100 atoms (starting temperature 1200 K) at 0.7 K/ps, under 0.3 GPa, and another, PET-MAD, annealed them. r²SCAN+rVV10 then relaxed each glass's atoms and volume at 0 K. The melts were cooled under a load, which was chosen to bring six trial glasses near their measured densities. So fast a quench leaves more disorder than a real glass has, and the composition may really crystallise or unmix. The cells were relaxed in r²SCAN+rVV10 at one k-point, without spin, first by VASP and then more tightly by our DFT code, which moved a cell's atoms by up to 0.38 Å. The density, the neighbours, the spectrum and HSE06's levels are our DFT code's, of the cells as it left them. The moduli, the formation energy and any dielectric constant are VASP's, of the cells as VASP had left them. A cell counts as relaxed if no force is over 0.15 eV/Å. A learned potential proposes how the ions follow a strain or a field, and directions in which it slides are pinned. That can leave one cell's modulus a fifth too high. The moduli are Voigt's averages, an upper bound. Neighbours are counted within 0.4 Å of the sum of their covalent radii but not across four-membered rings, and their means are over the atoms. The mean bond length averages each kind of bond's median. The formation energy is from the elements' crystals and molecules, whose runs had their own cutoff and k-meshes, with no correction. The electrons' responses are plain r²SCAN's. The spectrum is our DFT code's, of independent electrons on a 2×2×2 mesh, with the empty bands raised by HSE06's shift. Tauc's line is fitted where α is 100,000 to 400,000 per cm. The index is at 1550 nm, from that spectrum alone. The index leaves out the defects' absorption, below the Tauc gap or under 0.25 eV in r²SCAN. From that cut up to the foot of the range of Tauc's fit, or to 0.2 eV above the cut if that is higher, ε₂ is capped by a curve of Tauc's form, (1 − cut/E)², which is scaled to meet the spectrum there, so that ε₂ falls to zero with no step. That shape is a choice. The index's standard error holds the cut and the cap still. A nearly gapless cell's index can be a fifth from the others'. In plain r²SCAN the mean gap of the cells is 0.72 eV at Γ, but 0.60 eV on the spectrum's mesh, so a gap at Γ can overstate a cell's band gap.", "check_against_measurements": {"summary": "Against measurements on chalcogenide films and glasses, this method's mean error, and its root-mean-square error in a change, were: density 3% low and 4% (32 cases, and 1 with no value); Young's modulus 14% low and 20% (32 cases); index 7% high and 11% (18 cases); dielectric constant κ 4% high and 24% (8 cases, and 2 with no value); Tauc gap 22% low and 29% (27 cases). Over amorphous materials of all sorts, they were 1% high and 2% for 50 bond lengths, and 1% high and 13% for 53 coordination numbers. Between like materials the Tauc gap did no better than predicting no change. There were too few cases to judge dielectric constant κ. No formation energy or thermal conductivity was compared. The check didn't have the cap on the spectrum, or our DFT code's relaxation, spectra and levels, so the errors with those are untested.", "properties": {"density": {"bar": "met", "least_change_taken_as_resolved": "10%"}, "Young's modulus": {"bar": "missed, with an error in a change of 20%, against a bar of 13% and 44% for predicting no change", "least_change_taken_as_resolved": "22%"}, "refractive index": {"bar": "missed, with an error in a change of 11%, against a bar of 3.5% and 22% for predicting no change", "least_change_taken_as_resolved": "13%"}, "mean bond length": {"bar": "missed, with an error in a change of 2.7% among films, against a bar of 2% and 22% for predicting no change", "least_change_taken_as_resolved": "4%"}, "mean coordination number": {"bar": "missed, with an error in a change of 13% (15% among films), against a bar of 10% and 69% for predicting no change", "least_change_taken_as_resolved": "17%"}}, "failed": {"Tauc gap, between like materials": "an error in a change of 29%, against a bar of 9% and 24% for predicting no change"}}, "density_g_per_cm3": {"mean": 3.475, "standard_error": 0.042, "cells": 6}, "youngs_modulus_gpa": null, "refractive_index": {"mean": 2.786, "standard_error": 0.03, "cells": 6}, "static_dielectric_constant": {"mean": 11.729, "standard_error": 1.008, "cells": 3}, "tauc_gap_ev": {"mean": 1.395, "standard_error": 0.072, "cells": 6}, "mean_coordination": {"mean": 2.953, "standard_error": 0.006, "cells": 6}, "mean_bond_length_angstrom": {"mean": 2.362, "standard_error": 0.001, "cells": 6}, "formation_energy_ev_per_atom": {"mean": -0.155, "standard_error": 0.006, "cells": 6}, "reuss_lower_bound_on_youngs_modulus_gpa": null, "neighbours": {"As": {"As": {"number": 1.276, "median_distance_angstrom": 2.494}, "S": {"number": 0.057, "median_distance_angstrom": 2.281}, "Si": {"number": 1.433, "median_distance_angstrom": 2.394}, "Te": {"number": 0.224, "median_distance_angstrom": 2.625}}, "S": {"As": {"number": 0.087, "median_distance_angstrom": 2.281}, "Si": {"number": 1.92, "median_distance_angstrom": 2.151}}, "Si": {"As": {"number": 1.672, "median_distance_angstrom": 2.394}, "S": {"number": 1.472, "median_distance_angstrom": 2.151}, "Si": {"number": 0.311, "median_distance_angstrom": 2.355}, "Te": {"number": 0.533, "median_distance_angstrom": 2.53}}, "Te": {"As": {"number": 0.653, "median_distance_angstrom": 2.625}, "Si": {"number": 1.333, "median_distance_angstrom": 2.53}, "Te": {"number": 0.083, "median_distance_angstrom": 2.761}}}, "spectrum": {"note": "Near and below the gap it includes the defect states that so fast a quench leaves. There one cell's transition can dominate, and so coarse a mesh can exaggerate it.", "photon_energy_ev": [0.4, 0.9, 1.4, 1.9, 2.4, 2.9, 3.4, 3.9, 4.4], "epsilon_2": [0.0, 0.387, 1.152, 2.113, 3.235, 4.68, 6.529, 8.204, 9.631]}, "each_cells_hse06_gap_between_levels_at_gamma_ev": [0.839, 0.873, 1.173, 0.947, 1.222, 1.235], "hse06_shift_of_the_spectrum_ev": 0.403, "each_cells_refractive_index": [2.845, 2.733, 2.899, 2.761, 2.769, 2.707], "notes_on_the_results": {"why_null": "Values of youngs_modulus_gpa and reuss_lower_bound_on_youngs_modulus_gpa that aren't known to be sound are left out.", "remarks": ["Cell 2 gave no response to a field. As VASP had left it, its gap in r²SCAN is under 0.25 eV, which is too narrow for a finite field.", "HSE06's highest filled and lowest empty levels at Γ may be a defect's.", "HSE06's shift is how much further apart it puts the six levels on each side of the gap, on average, than r²SCAN does.", "Tauc's line is fitted to the cells' mean r²SCAN spectrum of independent electrons, raised by HSE06's shift, where α is 100,000 to 400,000 cm⁻¹.", "The cells that have a spectrum have a mean density of 3.475 g/cm³.", "The index depends on the place and the shape of its cut. With a linear ramp from 0.2 eV below the cut to 0.2 eV above it, in place of the cap, it would be 2.847."]}, "run_times": ["melt and quench on a learned NEP in LAMMPS, and an anneal on PET-MAD-S 1.6, 6 runs (97 to 103 atoms): 1,173 to 1,482 s each on 4 vCPUs (AMD EPYC).", "r²SCAN+rVV10 relaxation in our DFT code, 6 runs (97 to 103 atoms): 62 to 162 s each on 8 vCPUs (AMD EPYC, Intel Xeon).", "r²SCAN optical spectrum and HSE06 levels in our DFT code, 6 runs (97 to 103 atoms): 77 to 93 s each on 16 vCPUs (AMD EPYC)."]}